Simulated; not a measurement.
{"formula": "BaAs2O6", "space_group": "C2/c", "property": "point defect", "of": {"defect": "interstitial As"}, "method": {"name": "r²SCAN supercell at one k-point, searched from several starting structures in PBEsol, corrected for its size, and set against HSE06's band edges", "program": "VASP 6.6.1, with our DFT code for the band edges and the permittivity, and pydefect 0.10.1 for the correction", "known_error": "This sort of defect wasn't checked systematically, but donors' levels deeper than 0.1 eV were 0.4 eV from measured ones on average, and anion vacancies' 0.6 eV; formation energies were 0.5 eV off for Schottky and Frenkel pairs, nearly all in halides, and a like calculation of neutral oxygen vacancies was 0.8 eV off."}, "notes": ["Charges from +3 to +1 were calculated, in a supercell of 72 atoms whose images lie 9.8 Å apart. There, at one mean-value k-point, away from Γ, VASP relaxed twelve defect structures with PBEsol, and then, with r²SCAN, the best at each charge that the defect held. A relaxation stops, often at its first step in the second functional, once it is predicted to gain under 4 meV more in the first or 8 meV in the second, and that gain is counted. One that runs out of steps may have up to 50 meV left. The size correction (after Kumagai and Oba) uses a static permittivity of 9.1 to 10.0 by axis.", "Only its likeliest places were calculated, so a lower one may have been missed. Only the nearest neighbours are listed, so longer bonds may be left out.", "The remaining notes are on the crystal's structure and ground state.", "A real form can lie above another if it is made at high pressure or temperature. DFT can also misrank two forms, as r²SCAN puts rutile above anatase, and hcp Co above bcc.", "The gap in r²SCAN is typically 20 to 30% too narrow, by our tests."], "caution": "Some of these results are doubtful; see the notes after them.", "values": {"stable_charges": null, "transition_levels": null, "formation_energy_with_fermi_level_at_valence_band_top_eV": null, "formation_energy_with_fermi_level_in_mid_gap_eV": null}, "structure": {"cell": {"a": 7.358, "b": 17.848, "c": 4.991, "beta": 128.47}, "sites": [["Ba", "4e", 0, 0.1442, 0.25], ["As", "4e", 0, 0.5344, 0.25], ["As", "4e", 0, 0.6878, 0.25], ["O", "8f", 0.1443, 0.2678, 0.6459], ["O", "8f", 0.1776, 0.4695, 0.6059], ["O", "8f", 0.1834, 0.3844, 0.0374]], "relaxed_in": "r²SCAN", "starting_structure": "a calculated one from the Materials Project"}, "ground_state": {"method": "r²SCAN", "program": "our DFT code", "energy_above_hull_meV_per_atom": 10, "magnetic_order": "none"}, "notes_on_the_results": {"notes": ["The band edges are HSE06's, by our DFT code, 5.0 eV apart. Aligned by the mean electrostatic potential, HSE06's valence-band top lies 0.79 eV below r²SCAN's, and its conduction-band bottom 0.42 eV above r²SCAN's, whose gap is 3.80 eV with the supercell's settings. Unless it is said below, a deep level stays put while those edges move, so its depth changes by that edge's shift.", "The defect's levels aren't settled, since at a charge of +3 and +2 the whole cell rearranged. Started from the same rearrangement, the perfect supercell gains nothing that matters in PBEsol, so the rearrangement is the defect's own, and reaches too far for this cell.", "The study goes on without counting those runs of the defect, so none of the numbers below is settled. As the Fermi level rises through the gap, the defect's charge goes from +3 to +1, then 0. (+3/+1) lies 2.38 eV above the valence-band top and 2.62 eV below the conduction-band bottom. It takes more than one electron at once (negative U), and there the charge +2 lies 0.62 eV higher. (+1/0) isn't settled: at a charge of 0, its electron might trap itself in so polar a crystal, and no distortion that would trap it was calculated. It isn't known whether the defect can turn negative.", "At a charge of +3, it has 3 O at 1.80 to 1.83 Å, and one As atom has moved 0.9 Å away from it. At a charge of +1, it has 3 O at 1.76 to 1.88 Å, and one As atom has moved 1.1 Å away from it.", "Formation energy, not settled: 4.23 eV with the Fermi level in mid-gap (−3.04 eV at the valence-band top and 6.65 eV or less at the conduction-band bottom), under the conditions of growth that favour the defect most, with a chemical potential, counted from the element at 0 K, of −1.00 eV for As, in equilibrium with solid Ba₂As₂O₇ from the Materials Project and solid As₂O₃ from the Materials Project. Under the conditions that favour it least, it costs 0.85 eV more. Where the energy is below zero, the defect would form until it had moved the Fermi level.", "At a charge of +3 and +2 at least one starting structure didn't settle, or rearranged the whole cell, and is left out. The search stops at a charge of +3, though the defect has more electrons to lose. So a level may be missing, and the formation energy too high where the Fermi level is low.", "These further numbers aren't settled. States at a charge of +3 and +2 aren't counted, since the whole cell rearranged. If they are counted, then by r²SCAN's own states, at +3, +2 and +1, (+3/+1) lies 2.39 eV above the valence-band top, and the uncounted state at a charge of +2 misses being stable by 0.29 eV. With a calculated band mass of 0.51 free-electron masses, a hydrogen-like model would bind the electron at a charge of 0 by roughly 0.075 eV.", "The remaining notes are on the crystal's structure and ground state.", "The crystal lies 10 meV per atom above another structure of this formula, one built by analogy with a form of SrAs₂O₆, in space group P6_3/mcm."]}, "run_times": {"this_property": ["Our DFT code, r²SCAN single point (18 atoms, 36 k-points): 9 s on 4 vCPUs (AMD EPYC).", "Our DFT code, HSE06 single point (18 atoms, 24 k-points): 38 s on 16 vCPUs (AMD EPYC).", "Our DFT code, r²SCAN single point with band energies (18 atoms, 72 k-points, bands at 4 k-points): 16 s on 4 vCPUs (AMD EPYC).", "Our DFT code, r²SCAN DFPT Γ-point phonons, permittivity and Born charges with their ground state (18 atoms, 36 k-points, further k-points of its own for the field's response): 40 s on 16 vCPUs (AMD EPYC).", "pydefect, finite-size charge corrections, 17 runs: 2 s each on 4 vCPUs (Intel Xeon), summing to 34 s.", "Its runs, timed or not, include those on the perfect crystal, and any on an element, but not those behind its hull of competing phases."]}}